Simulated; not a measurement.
{"formula": "Li2O2", "space_group": "C2/m", "property": "point defect", "of": {"defect": "O vacancy"}, "method": {"name": "HSE06 supercell at one k-point, with the atoms held where r²SCAN left them after a search in PBEsol, and corrected for its size", "program": "VASP 6.6.1, with our DFT code for the band gap and the permittivities, and pydefect 0.10.1 for the correction", "known_error": "Seven anion vacancies' levels were 0.5 eV from measured ones on average."}, "notes": ["Charges from +2 to −4 were calculated, in a supercell of 96 atoms whose images lie 10.4 Å apart. There, at one mean-value k-point, away from Γ, VASP relaxed twelve defect structures with PBEsol, and then, with r²SCAN, the best at each charge that the defect held. A relaxation stops, often at its first step in the second functional, once it is predicted to gain under 4 meV more in the first or 8 meV in the second, and that gain is counted. One that runs out of steps may have up to 50 meV left. The size correction (after Kumagai and Oba) uses a static permittivity of 4.3 to 10.1 by axis.", "The remaining notes are on the crystal's structure and ground state.", "The gap in r²SCAN is typically 20 to 30% too narrow, by our tests."], "caution": "Some of these results are doubtful; see the notes after them.", "values": {"stable_charges": null, "transition_levels": null}, "structure": {"cell": {"a": 5.631, "b": 3.473, "c": 3.885, "beta": 112.48}, "sites": [["Li", "4i", 0.2167, 0, 0.2509], ["O", "4i", 0.1133, 0, 0.6837]], "relaxed_in": "r²SCAN", "starting_structure": "a calculated one from the Alexandria database"}, "ground_state": {"method": "r²SCAN", "program": "our DFT code", "energy_above_hull_meV_per_atom": 22, "magnetic_order": "none"}, "notes_on_the_results": {"notes": ["VASP then ran HSE06 on five of the defect's structures and on the perfect cell, with the atoms held. Those are the states that were stable in r²SCAN or might become so, and the hybrid hasn't tested any other charge. The valence-band top is the perfect cell's highest level, moved by r²SCAN's step from its k-point to the true top, and the gap of 4.9 eV is HSE06's by our DFT code.", "Its levels in HSE06 aren't settled, since not every run finished soundly.", "Counting from the valence-band top, the study from r²SCAN's energies, in the same gap, has (0/−1) at 2.62 eV; (−1/−3) at 3.52 eV; (−3/−4) at 4.04 eV. Not all of that study's levels are settled.", "These further numbers aren't settled. By HSE06's own states, at 0, −1 and −4, (0/−1) lies 2.04 eV below the conduction-band bottom, and (−1/−4) lies 1.20 eV below the conduction-band bottom.", "The remaining notes are on the crystal's structure and ground state.", "The crystal lies 22 meV per atom above another structure of this formula, one from the Materials Project in space group P6_3/mmc."]}, "run_times": {"this_property": ["Our DFT code, r²SCAN single point (4 atoms, 245 k-points): 5 s on 4 vCPUs (AMD EPYC).", "Our DFT code, HSE06 single point with band energies (4 atoms, 144 k-points, bands at 2 k-points): 8 s on 16 vCPUs (AMD EPYC).", "Our DFT code, r²SCAN single point with band energies (4 atoms, 567 k-points, bands at 4 k-points): 6 s on 4 vCPUs (AMD EPYC).", "Our DFT code, r²SCAN DFPT Γ-point phonons, permittivity and Born charges with their ground state (4 atoms, 245 k-points, further k-points of its own for the field's response): 15 s on 4 vCPUs (AMD EPYC).", "pydefect, finite-size charge corrections, 17 runs: 2 to 3 s each on 4 vCPUs, summing to 45 s.", "Its runs, timed or not, include those on the perfect crystal, and the semilocal search for the defect's structures."]}}